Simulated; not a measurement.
{"formula": "Ga4SnS7", "space_group": "Pmn2_1", "property": "effective masses", "method": {"name": "r²SCAN without spin–orbit coupling or phonons, as the bare bands' conductivity masses, averaged over each edge's carriers at 300 K", "program": "The DFT code and BoltzTraP2 26.3.1", "known_error": "We have no test on bands as narrow as its holes', whose masses depend strongly on the functional, and whose real carriers often hop as small polarons, while in our tests the electrons' masses of 12 semiconductors were 8% off HSE06's."}, "notes": ["A carrier's mass is the harmonic mean over directions.", "The distance to the next band is the least at one k-point, among the states within 0.1 eV of the edge.", "Spin–orbit coupling on its heavy atoms can change the masses markedly.", "Coordinates of k are in the reciprocal axes of the conventional cell.", "The remaining notes are on the crystal's structure and ground state.", "The gap in r²SCAN is typically 20 to 30% too narrow, by our tests."], "caution": "Some of these results are doubtful; see the notes after them.", "structure": {"cell": {"a": 14.922, "b": 6.37, "c": 6.007}, "sites": [["Ga", "4b", 0.1233, 0.1581, 0], ["Ga", "4b", 0.2464, 0.6798, 0.007], ["Sn", "2a", 0, 0.4801, 0.5355], ["S", "2a", 0, 0.3497, 0.1034], ["S", "4b", 0.1194, 0.1796, 0.6155], ["S", "4b", 0.121, 0.8293, 0.121], ["S", "4b", 0.2491, 0.6681, 0.6195]], "relaxed_in": "r²SCAN", "starting_structure": "a calculated one from the Alexandria database"}, "values": {"electron_mass_mₑ": 1.1, "electron_masses_by_direction_mₑ": {"along c": 0.89, "along b": 0.94, "along a": 1.6}, "electron_density_of_states_mass_mₑ": 2.6, "effective_density_of_conduction_states_at_300_K_per_cm3": 1e+20, "conduction_bottom_at": "near k = (0, 0, 0.27)", "distance_to_the_next_conduction_band_eV": 0.0, "hole_mass_mₑ": 3.5, "hole_masses_by_direction_mₑ": {"along c": 1.8, "along a": 3.8, "along b": 20}, "hole_density_of_states_mass_mₑ": 5.9, "effective_density_of_valence_states_at_300_K_per_cm3": 3.6e+20, "valence_top_at": "near k = (0, 0.33, 0)", "distance_to_the_next_valence_band_eV": 0.0}, "ground_state": {"method": "r²SCAN", "program": "dft", "energy_above_hull_meV_per_atom": 11, "magnetic_order": "none"}, "notes_on_the_results": {"notes": ["HSE06 puts the valence top at zone-boundary point k = (0.5, 0, 0), so the holes' masses may differ from these.", "The remaining notes are on the crystal's structure and ground state.", "The crystal lies 11 meV per atom above another structure of this formula, a measured one (COD 4001920) in space group Pc."]}, "run_times": {"this_property": ["r²SCAN single point with band energies, 6 runs (24 atoms, 18 k-points): from 17 s (bands at 27 k-points) to 2.0 min (bands at 320 k-points) on 16 vCPUs (AMD EPYC), summing to 6.4 min.", "r²SCAN single point with band energies (24 atoms, 18 k-points, bands at 2 k-points): 19 s on 4 vCPUs (AMD EPYC).", "BoltzTraP2, band interpolation and Boltzmann transport (24 atoms, 10 bands, 541 irreducible k-points): 10 s on 4 vCPUs (AMD EPYC).", "Together these used 1.7 vCPU-hours."]}}